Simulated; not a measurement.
{"formula": "Ti3Rh2IrGa3", "space_group": "P-62m", "property": "magnetic ground state among collinear orders", "method": {"name": "r²SCAN", "program": "dft", "known_error": "On metals with no moment on V to Ni or in an f shell in our tests, it told rightly whether a magnet has a net moment or is an antiferromagnet in 4 of 7, gave moments to 7 of 18 that have no magnetic order, and made weak magnets' moments several times too large. Its competing phases and elements may have used any of our builds. Put on one zero, their energies agreed within 0.13 meV per atom in nine of ten, but about one magnetic run in fifty ended in another state."}, "notes": ["The moments are spins alone, and a site's is that within a sphere whose radius is about 0.4 of its atom's shortest bond.", "The values with spin–orbit coupling rest on a further run, with no atom moved and the spins started along c. All the others leave it out.", "The polarisation is averaged over about 0.1 eV.", "r²SCAN can give a metal moments that are too large, or that the real one lacks, and can choose the wrong order."], "caution": "Some of these results are doubtful; see the notes after them.", "values": {"magnetic_order": "ferrimagnetic", "kind_of_order_is_decided_in_this_method": false, "net_moment_μB_per_formula_unit": 0.52, "magnetisation_T": 0.045, "site_moments_μB": {"Ti": [0.39, -0.39]}, "spin_polarisation_at_fermi_level_percent": 8, "with_spin_orbit": {"sizes_of_spin_moments_μB": {"Ti": 0.39}, "net_spin_moment_μB_per_formula_unit": 0.53}, "without_it_on_the_same_k_points": {"sizes_of_spin_moments_μB": {"Ti": 0.39}, "net_spin_moment_μB_per_formula_unit": 0.53}, "list_of_orders": [{"order": "the ground state's order (spins opposed in none of the Ti–Ti pairs at 2.90 Å, 2/3 at 3.80 Å and 2/3 at 4.45 Å)", "energy_meV_per_magnetic_atom": -1.6}, {"order": "spins opposed in none of the Ti–Ti pairs at 2.90 Å, none at 3.80 Å and 2/3 at 4.45 Å", "energy_meV_per_magnetic_atom": -1.1}, {"order": "parallel spins", "energy_meV_per_magnetic_atom": 0}, {"order": "spins opposed in half of the Ti–Ti pairs at 2.90 Å, none at 3.80 Å and none at 4.45 Å", "energy_meV_per_magnetic_atom": 6.0}]}, "structure": {"cell": {"a": 7.313, "c": 2.901}, "sites": [["Ti", "3f", 0.2996, 0, 0], ["Rh", "2c", "1/3", "2/3", 0], ["Ir", "1b", 0, 0, 0.5], ["Ga", "3g", 0.6328, 0, 0.5]], "relaxed_in": "r²SCAN", "starting_structure": "a calculated one from the Alexandria database"}, "ground_state": {"method": "r²SCAN", "program": "dft", "energy_above_hull_meV_per_atom": 109}, "notes_on_the_results": {"notes": ["By their coarse meshes of k-points, the list's energies can be several meV off.", "The magnetic order is undecided, since the lowest states are too close to rank with confidence. One of them has opposed spins and no net moment, and the values are for another. Spins are parallel out to 2.90 Å, and opposed in 2/3 of the Ti–Ti pairs at 3.79 Å and in 2/3 at 4.45 Å.", "This is the lowest state found from eight collinear starts. The list's distances and energies, per Ti, are from rougher runs with fewer k-points, on the structure relaxed from parallel spins. With the two compared states relaxed and with the full k-points, this state lies 2.4 meV per Ti below parallel spins. The list leaves out the state without moments, which lies at +32."]}}